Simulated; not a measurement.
{"molecule": "Al(OH2)", "what": "The cross section and rate for the ionisation of aquaaluminium by electrons, with its polarisability, in the gas", "formula": "H2AlO", "ligands": {"OH2": "aqua"}, "about": "Each species is calculated as one molecule in vacuum, in its lowest form found. Molecules are chosen to fill series, and some have never been made.", "series": ["The ions of M(OH2), in the gas", "The ions of AlL (L neutral), in the gas", "The ions of AlHₙ(OH2), in the gas", "The ions of AlMeₙ(OH2), in the gas", "The ions of AlClₙ(OH2), in the gas"], "method": {"structure": "The lowest form found of the neutral, a doublet, from starts that the learned potential OrbMol-v2 proposed. It was relaxed in ωB97X-D3(BJ), in PySCF.", "cross_section": "The binary-encounter-Bethe (BEB) model of Kim and Rudd (Phys. Rev. A 50, 3954), a formula with no fitted constant, on the binding and kinetic energies of Hartree–Fock orbitals from PySCF 2.15.1. Those are in def2-TZVP. The level with the largest share (97%) of the orbital that ωB97X-D3(BJ)'s ion lacks is moved to ωB97M-V's vertical ionisation energy, as is any that lies above that, and the others keep Hartree–Fock's energies, which are often too deep. The rates depend strongly on those levels, so they're rougher than the peak. It's the total over all the ions that a collision gives, but leaves out excitation followed by autoionisation. Orbitals of like energies are listed together. Atoms beyond Ne have that basis uncontracted, and SBKJC core potentials, after Huo and Kim (Chem. Phys. Lett. 319, 576). Ionisation from those cores is left out.", "on_G₀W₀'s_levels": "The same sum, on ωB97X-D3(BJ)'s orbitals in that basis, with their binding energies from PySCF's G₀W₀ (density-fitted, by analytic continuation), and with no level moved. Each estimates a band of the photoelectron spectrum, without spin–orbit coupling, though beyond about 20 eV a real band often breaks up into satellites. Levels that DFT puts deeper than 40 eV only keep DFT's energies, and are marked so. A level's make-up is Löwdin's, in the free atoms' orbitals. Each spin has levels of its own, which only roughly stand for the ion's multiplets.", "dipole_and_polarisability": "ωB97M-V without its VV10 term, in PySCF, with all electrons in x2c-TZVPPall and diffuse functions. The polarisability is the electronic part alone, from the dipole in small static fields."}, "checks_against_measurements": ["On 13 measured peak cross sections of main-group molecules (etchants, CO2 and halides of Si, Ga, Ge and Sn), BEB on Hartree–Fock's levels is off by a mean of 1.54 Å² (20.6%), and it misses the limits that were set beforehand (20% in values, 50% in their differences, and 85% of those with the right sign). Its mean signed error is -9.8%, and its largest is 3.71 Å². Its differences between related molecules are 38% off, and 10 of the 11 that are clearly not zero have the right sign. On those 13, BEB on G₀W₀'s levels is off by 22.7%, and misses the limits too. On 7 more (alcohols, oxides of nitrogen and C2H2), which are too few to judge, the two are off by 12.5% and 20.6%, or 16.1% and 19.5% with a rough value for SiMe4.", "The rates, and the cross sections away from the peak, aren't checked.", "On 240 measured photoelectron bands up to 20 eV, of 50 small closed-shell molecules with no metal (matched in order), G₀W₀ is off by a mean of 0.24 eV (1.6%) and at most 1.0 eV, which passes the limit of 3% that was set beforehand. On 58 measured first bands of closed shells, many with heavy atoms, G₀W₀ is off by a mean of 0.15 eV (1.3%) and at most 0.5 eV, which passes the limit of 3% that was set beforehand. Radicals' aren't checked.", "On 16 measured polarisabilities (of hydrides, halides, three metallocenes and OsO4), ωB97M-V is off by a mean of 0.31 Å³ (3.6%), which passes the limit of 6% that was set beforehand, as do its trends. It had no case like this one, so this counts as unchecked."], "doubts": ["Some of these results are doubtful; see the notes after them."], "vertical_ionisation_energy_eV": {"ωB97M-V": 4.82, "PBE0-D3(BJ)": 5.21, "r²SCAN-D4": 5.28, "B2GP-PLYP-D3(BJ)": 5.01, "CCSD(T)": 5.11}, "Hartree–Fock_orbitals_[binding_eV,kinetic_eV,electrons]": [[5.1, 7.3, 1, "moved to the ionisation energy"], [8.2, 8.7, 1], [9.8, 10.4, 1], [16.0, 61.2, 2], [18.8, 53.3, 2], [21.7, 49.3, 2], [38.8, 71.8, 2], [561.6, 794.4, 2]], "BEB_cross_section_Å²": {"8 eV": 2.48, "10 eV": 3.81, "12 eV": 5.01, "15 eV": 6.23, "20 eV": 7.4, "30 eV": 8.41, "50 eV": 8.4, "70 eV": 7.83, "100 eV": 6.94, "200 eV": 4.94, "500 eV": 2.71, "1000 eV": 1.6}, "its_peak": {"eV": 38, "Å²": 8.56}, "BEB_rate_coefficient_for_Maxwellian_electrons_m³_per_s": {"kT = 2 eV": {"value": 5.6e-15, "with_the_methods'_highest_and_lowest_ionisation_energies": [3.9e-15, 5.6e-15]}, "kT = 3 eV": {"value": 1.7e-14, "with_the_methods'_highest_and_lowest_ionisation_energies": [1.3e-14, 1.7e-14]}, "kT = 5 eV": {"value": 4.7e-14, "with_the_methods'_highest_and_lowest_ionisation_energies": [3.9e-14, 4.7e-14]}, "kT = 10 eV": {"value": 1.2e-13, "with_the_methods'_highest_and_lowest_ionisation_energies": [1.1e-13, 1.2e-13]}}, "on_G₀W₀'s_levels": {"G₀W₀_levels_[binding_eV,kinetic_eV,electrons,make-up]": [[5.2, 7.5, 1, "98% Al 3p"], [8.7, 10.7, 1, "90% Al 3s"], [9.7, 11.9, 1, "89% Al 3s"], [14.3, 61.4, 2, "98% O 2p"], [17.2, 53.2, 2, "78% O 2p"], [20.7, 50.3, 2, "70% O 2p, 27% H 1s"], [34.1, 72.3, 2, "70% O 2s, 24% H 1s"], [525.0, 793.8, 2, "100% O 1s", "DFT's"]], "BEB_cross_section_Å²": {"8 eV": 1.89, "10 eV": 3.03, "12 eV": 4.16, "15 eV": 5.36, "20 eV": 6.66, "30 eV": 7.87, "50 eV": 8.11, "70 eV": 7.67, "100 eV": 6.87, "200 eV": 4.95, "500 eV": 2.75, "1000 eV": 1.63}, "its_peak": {"eV": 42, "Å²": 8.17}, "BEB_rate_coefficient_for_Maxwellian_electrons_m³_per_s": {"kT = 2 eV": 4.2e-15, "kT = 3 eV": 1.4e-14, "kT = 5 eV": 4e-14, "kT = 10 eV": 1.1e-13}, "agreement": "Its first level, at 5.17 eV, is 7% above ωB97M-V's vertical ionisation energy. Its peak is 5% below that on Hartree–Fock's levels, and its rate at kT = 3 eV is 21% below theirs."}, "in_ωB97M-V": {"dipole_moment_D": 4.39, "mean_polarisability_Å³": 14.6}, "atoms_in_ωB97X-D3(BJ)_Å": "Al 0.000 0.000 0.000; O 0.065 1.632 1.503; H -0.661 1.881 2.084; H 0.849 2.140 1.734", "notes_on_the_results": {"doubts": ["Al(OH2) keeps 1 imaginary mode, of up to 121i cm⁻¹, which pushing the atoms that way didn't remove."]}, "run_times": ["ωB97X-D3(BJ) relaxations of a neutral species, with its vibrations, and its single points in four functionals and with spin–orbit coupling, and its ions at that structure, its Hartree–Fock orbitals and its dipole in small fields, in PySCF (4 atoms): 165 s on 4 vCPUs (AMD EPYC).", "ωB97X-D3(BJ) single points of a neutral and its cation, with the neutral's Hartree–Fock orbitals and G0W0 levels, in PySCF (4 atoms): 18 s on 4 vCPUs (Intel Xeon)."]}